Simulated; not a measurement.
{"formula": "Zn4MnTe5", "space_group": "I-4", "property": "piezoelectric response", "method": {"name": "r²SCAN+rVV10, from the Berry phases and stresses of strained cells, the Born charges and the vibrations at Γ, at 0 K, with those charges from Berry phases, and with the electronic permittivity in PBEsol+U (U = 3.9 eV on Mn), in its magnetic order", "program": "dft", "known_error": "In our tests of r²SCAN on three crystals like wurtzite, d₃₃ was 2 to 20% from the measured one, and a soft crystal's coefficients, or those whose electrons' and atoms' parts largely cancel, can be much further off; none of those tests was on a magnet."}, "notes": ["The coefficients are the independent ones of one domain, in Voigt's notation, with x along a and y in the plane of a and b. e is for a held strain, and d for a free crystal. Both change sign in the inverted crystal.", "The values leave out spin–orbit coupling.", "The remaining notes are on the crystal's structure and ground state.", "Without a U, the gap in r²SCAN+rVV10 of a compound with moments on an open d shell can be several times too narrow.", "With spin–orbit coupling a gap in r²SCAN+rVV10 is usually too narrow, so it needn't be nearer the real one than the gap without.", "r²SCAN+rVV10 can choose the wrong magnetic order, or give one to a crystal that really has none."], "caution": "Some of these results are doubtful; see the notes after them.", "values": {"largest_longitudinal_e_C_per_m2": 0.05, "largest_longitudinal_d_pC_per_N": 0.8, "largest_shear_d_pC_per_N": 1.4, "size_of_hydrostatic_d_pC_per_N": 0.0, "largest_longitudinal_g_mV_m_per_N": 8.1, "largest_thickness_coupling_k2_percent": 0.0, "largest_shear_thickness_coupling_k2_percent": 0.1, "largest_clamped_film_e31f_C_per_m2": 0.04, "largest_harvesting_figure_GPa": 0.02, "e_C_per_m2": {"e14": -0.03, "e15": -0.03, "e31": -0.02, "e36": -0.03}, "d_pC_per_N": {"d14": -1.1, "d15": -0.9, "d31": -0.4, "d36": -1.0}, "elastic_constants_GPa": {"C11": 73.6, "C12": 35.6, "C13": 41.1, "C33": 68.8, "C44": 28.9, "C66": 23.6, "C16": 7.2}}, "structure": {"cell": {"a": 9.679, "c": 6.128}, "sites": [["Zn", "8g", 0.0999, 0.3022, 0.5005], ["Mn", "2a", 0, 0, 0], ["Te", "2c", 0, 0.5, 0.25], ["Te", "8g", 0.1025, 0.7964, 0.7428]], "relaxed_in": "r²SCAN+rVV10", "starting_structure": "a calculated one, made by putting other elements into a structure from the Materials Project or the Crystallography Open Database and relaxing it with the learned potential PET-OMat"}, "ground_state": {"method": "r²SCAN+rVV10", "program": "dft", "energy_above_hull_meV_per_atom": 13, "magnetic_order": "antiferromagnetic"}, "notes_on_the_results": {"notes": ["Perturbation theory here doesn't take r²SCAN with spin, so the electronic permittivity, on which k² and g rest in part, is PBEsol+U's. HSE06 gave no electronic permittivity. The response to a field didn't converge with the k-points of our usual mesh, and no finer one was run. So PBEsol stood in for HSE06, with a U of 3.9 eV on Mn. In our tests PBEsol+U's value was 8 to 34% above HSE06's in seven magnets, and 81% in one with a narrow gap, so it doesn't compare well with another crystal's in HSE06.", "The longitudinal e is largest in size along (x, y, z) = (0.73, 0.36, 0.58), at −0.05 C/m². Of that, −0.74 comes from the electrons with the atoms held, and +0.69 from the atoms' shifts.", "A plate's most nearly longitudinal thickness vibration has a coupling k² of under 0.1%, however the plate is cut. A shear thickness vibration's k² is up to 0.1%, with the normal along (x, y, z) = (0.90, 0.43, 0.00). Its motion is along (x, y, z) = (0.00, 0.00, 1.00), with an e of 0.04 C/m² in size and a stiffness at zero field of 28.9 GPa. The static permittivity along that normal is 11.0.", "In a film that its substrate holds in the plane, the transverse coefficient e₃₁,f, which is the charge on its faces for a stretch in the plane, is up to 0.04 C/m² in size, with the film's normal along (x, y, z) = (0.33, 0.94, 0.00). The harvesting figure e₃₁,f²/ε is under 0.1 GPa.", "In size, the largest longitudinal d is 0.8 pC/N, along (x, y, z) = (0.73, 0.36, 0.58). The largest voltage coefficient g of a plate with electrodes on its faces, which is d over the free crystal's permittivity, both along its normal, is 8.1 mV m/N, along (x, y, z) = (0.73, 0.36, 0.58). The largest shear coefficient of any cut is 1.4 pC/N in size, with the field along (x, y, z) = (0.33, 0.94, 0.00), and the shear in the plane normal to the field. The crystal isn't polar, so an equal pressure on all sides gives no polarisation.", "No total e here reaches 0.1 C/m², and two programs' values can differ by 0.02 C/m², so e and the figures that follow from it are rough.", "For comparison, the crystal was relaxed again and calculated wholly in PBEsol, with a U of 3.9 eV on Mn, without dispersion forces. Its volume there is the same. Its gap on the k-mesh is then 1.45 eV. That gives a largest longitudinal e of 0.07 C/m² and d of 1.2 pC/N. That relaxation, and any run in PBEsol with phonons or Berry phases, count in this record's times, but not in its values.", "The remaining notes are on the crystal's structure and ground state.", "The ground state's band edges weren't searched for again with spin–orbit coupling, so its gap with that may be too wide."]}, "run_times": {"this_property": ["r²SCAN+rVV10 finite-difference Γ-point phonons with their ground state (20 atoms, 24 k-points, spin-polarised): 21 min on 16 vCPUs (AMD EPYC).", "r²SCAN+rVV10 single point with Berry-phase polarisation, 16 runs (20 atoms, spin-polarised): from 72 s to 6.0 min (both of those: 45 k-points) on 16 vCPUs, summing to 53 min.", "r²SCAN+rVV10 single point with Berry-phase polarisation, 3 runs (20 atoms, 45 k-points, spin-polarised): 23 to 25 s each on one H100 GPU, summing to 72 s.", "r²SCAN+rVV10 single point with Berry-phase polarisation, 3 runs (20 atoms, 36 k-points, spin-polarised): 3.4 to 28 min each on 4 vCPUs, summing to 46 min.", "HSE06 single point (20 atoms, 8 k-points, spin-polarised): 42 s on 16 vCPUs (AMD EPYC).", "HSE06 DFPT permittivity and Born charges with their ground state (20 atoms, 8 k-points, spin-polarised): 17 min on 32 vCPUs (AMD EPYC).", "PBEsol+U single point, 2 runs (20 atoms, spin-polarised): 15 s (16 k-points) and 75 s (72 k-points) on 4 vCPUs (Intel Xeon).", "PBEsol+U single point (20 atoms, 72 k-points, spin-polarised): 11 s on 16 vCPUs (AMD EPYC).", "PBEsol+U single point with band energies, 3 runs (20 atoms, 72 k-points, spin-polarised): from 39 s (bands at 3 k-points) to 83 s (bands at 38 k-points) on 4 vCPUs, summing to 3.0 min.", "PBEsol+U single point with band energies (20 atoms, 72 k-points, bands at 38 k-points, spin-polarised): 29 s on 16 vCPUs (AMD EPYC).", "PBEsol+U DFPT permittivity and Born charges with their ground state (20 atoms, 8 k-points, spin-polarised): 7.4 min on 4 vCPUs (AMD EPYC 9R45).", "PBEsol+U DFPT permittivity and Born charges with their ground state, 3 runs (20 atoms, spin-polarised): from 5.8 min (54 k-points, 96-point k-mesh for the field's response in a reduced basis) to 43 min (160 k-points, 1,400-point k-mesh for the field's response in a reduced basis) on 32 vCPUs, summing to 69 min.", "PBEsol+U relaxation (20 atoms, 16 k-points, spin-polarised, 4 steps): 24 s on 4 vCPUs (AMD EPYC).", "PBEsol+U DFPT Γ-point phonons, permittivity and Born charges with their ground state (20 atoms, 54 k-points, 96-point k-mesh for the field's response in a reduced basis, spin-polarised): 29 min on 32 vCPUs (AMD EPYC).", "PBEsol+U single point with Berry-phase polarisation, 3 runs (20 atoms, 96 k-points, spin-polarised): 4.1 to 6.9 min each on 16 vCPUs, summing to 16 min.", "PBEsol+U single point with Berry-phase polarisation, 2 runs (20 atoms, 96 k-points, spin-polarised): 22 to 23 s each on one H100 GPU.", "Together these used 90 vCPU-hours and 1.9 min of an H100."]}}